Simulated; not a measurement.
{"formula": "Ca3Au", "space_group": "Pnma", "property": "relaxed structure and formation energy", "method": {"name": "r²SCAN", "program": "our DFT code", "known_error": "On alloys and other crystals with few anions or none in our tests, it missed measured formation enthalpies by 0.05 eV per atom and volumes by 1.5% on average. Its competing phases and elements may have used one too. Put on one zero, their energies agreed within 0.13 meV per atom in nine of ten, but about one magnetic run in fifty ended in another state."}, "notes": ["A learned potential took the relaxation's first steps, and DFT finished it. No distortion of lower symmetry was looked for, except any that an order of spins or orbitals brings, so the crystal may be unstable against one.", "The values with spin–orbit coupling rest on a further run, with no atom moved. All the others leave it out. In our tests on six compounds, our DFT code and VASP differed by 0.01 eV per atom on average in the coupling's effect on the formation energy.", "The hull is built from a list of measured and predicted phases of these elements, in the same method. Most of those were relaxed by a learned potential and then loosely by DFT, which in a few left the potential's cell as it was.", "In our tests the cohesive energies of 22 transition metals missed by 0.4 eV per atom on average, and a compound carries its elements' errors in proportion.", "The states at the Fermi level are averaged over about 0.1 eV.", "A label such as Ca1 counts that element's sites, in the structure's order.", "The formation energy is relative to fcc Ca and fcc Au."], "structure": {"cell": {"a": 7.765, "b": 9.936, "c": 6.831}, "sites": [["Ca", "4c", 0.0367, 0.25, 0.1449], ["Ca", "8d", 0.1732, 0.0654, 0.6655], ["Au", "4c", 0.3774, 0.25, 0.9523]], "relaxed_in": "r²SCAN", "before_relaxation": {"source": "a measured one from the Crystallography Open Database", "space_group": "Pnma", "cell": {"a": 7.795, "b": 10, "c": 6.78}, "sites": [["Ca", "4c", 0.038, 0.25, 0.1435], ["Ca", "8d", 0.1741, 0.0642, 0.6632], ["Au", "4c", 0.3786, 0.25, 0.9483]]}}, "values": {"formation_energy_eV_per_atom": -0.5, "energy_above_hull_meV_per_atom": 1, "cohesive_energy_eV_per_atom": 2.92, "band_gap_eV": 0.0, "states_at_fermi_level_per_eV_per_atom": 0.87, "unenhanced_sommerfeld_coefficient_mJ_per_K2_per_mol_of_atoms": 2.06, "density_g_per_cm3": 4.0, "volume_Å3_per_atom": 32.94, "magnetic_order": "none", "formation_energy_with_spin_orbit_eV_per_atom": -0.512, "band_gap_with_spin_orbit_eV": 0.0, "states_at_fermi_level_with_spin_orbit_per_eV_per_atom": 0.87, "dimensions_of_bonding": 3, "is_polar": false, "nearest_neighbours_Å": {"Ca–Au": 2.95}, "neighbours": {"Ca1": "2 Au at 2.95 and 3.02 Å (141° apart) and 8 Ca at 3.76 to 3.98 Å", "Ca2": "3 Au (1 at 3.05, 1 at 3.12 and 1 at 3.48 Å) and 11 Ca at 3.67 to 4.14 Å", "Au": "8 Ca at 2.95 to 3.48 Å"}, "lowest_mixture_of_other_formulas": [{"formula": "Ca5Au2", "space_group": "C2/c", "share_of_atoms": 0.875, "formation_energy_eV_per_atom": -0.573, "structure_is_from": "the Materials Project"}, {"formula": "Ca", "share_of_atoms": 0.125}], "energy_above_that_mixture_meV_per_atom": 1}, "measured": ["Measured at an unlisted temperature: a = 7.795 Å, b = 10.000 Å and c = 6.780 Å (Fornasini et al., Revue de Chimie Minerale 22, 791, 1985; COD 1510066). The relaxed volume is 0.3% smaller. In the measured cell, the relaxed fractional coordinates put every atom within 0.03 Å of its measured place.", "Measured: volume 33.03 Å³/atom (diffraction)."], "notes_on_the_results": {"notes": ["Learned potentials relaxed some other structures of this formula and put them higher, and DFT didn't calculate them. The nearest are in space groups P-3c1 and P6_3cm, and are estimated to lie about 85 and 85 meV per atom higher.", "The relaxed crystal is itself among the listed phases, one from the Materials Project, and the Materials Project or the COD lists a sample in its space group.", "No lower state came from starting with parallel or opposed spins. The first, coarse run had moments, which died in the relaxation."]}, "run_times": {"relaxation_and_ground_state": ["Our DFT code, r²SCAN single point, 9 runs (16 atoms): from 15 s (72 k-points, light settings) to 2.0 min (72 k-points, spin-polarised, light settings) on 4 vCPUs, summing to 9.8 min.", "Our DFT code, r²SCAN single point, 3 runs (16 atoms, 72 k-points, spin-polarised, light settings): 34 to 63 s each on 16 vCPUs, summing to 2.3 min.", "Our DFT code, r²SCAN relaxation, 2 runs (16 atoms, 72 k-points, spin-polarised, 5 steps): 5 s each on one H100 GPU.", "Our DFT code, r²SCAN single point with band energies (16 atoms, 96 k-points, bands at 114 k-points): 19 s on 16 vCPUs (AMD EPYC).", "Our DFT code, r²SCAN single point with density of states (16 atoms, 54 k-points, 432-point k-mesh for the density of states): 37 s on 4 vCPUs (AMD EPYC 9R45).", "Our DFT code, r²SCAN+SOC single point with density of states (16 atoms, 54 k-points, 432-point k-mesh for the density of states): 74 s on 16 vCPUs (AMD EPYC).", "Together these used 1.7 vCPU-hours and 10 s of an H100."]}}